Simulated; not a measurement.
{"formula": "Sr6N3HI2", "space_group": "P-3m1", "property": "spin–orbit splittings at the band edges", "method": {"name": "r²SCAN with spin–orbit coupling", "program": "dft", "known_error": "In our tests on 11 semiconductors with no atom heavier than tellurium, r²SCAN's split-off energies were typically 5% under the measured ones (in Carrier and Wei, arXiv:cond-mat/0403409), while its gaps are usually too narrow, and its spin splittings have had only one test against measurement (Sakano et al., arXiv:1205.3005)."}, "notes": ["The bands, and so the gap, were made self-consistent with spin–orbit coupling, with no atom moved.", "The crystal has an inversion, which with time reversal keeps every level twofold, so no band's spins are split.", "The remaining notes are on the crystal's structure and ground state.", "The gap in r²SCAN+rVV10 is typically 20 to 30% too narrow, by our tests."], "structure": {"cell": {"a": 3.937, "c": 21.612}, "sites": [["Sr", "2c", 0, 0, 0.2978], ["Sr", "2d", "1/3", "2/3", 0.0612], ["Sr", "2d", "1/3", "2/3", 0.5797], ["N", "1a", 0, 0, 0], ["N", "2d", "1/3", "2/3", 0.3589], ["H", "1b", 0, 0, 0.5], ["I", "2d", "1/3", "2/3", 0.8205]], "relaxed_in": "r²SCAN+rVV10", "starting_structure": "a calculated one, made by putting other elements into a structure from the Materials Project or the Crystallography Open Database and relaxing it with the learned potential PET-OMat"}, "values": {"r²SCAN_gap_without_the_coupling_eV": 2.27, "r²SCAN_gap_with_the_coupling_eV": 2.25, "valence_top_at": "M", "conduction_bottom_at": "L", "valence_spin_splitting_meV": 0, "valence_spin_splitting_coefficient_α_eV_Å": 0, "conduction_spin_splitting_meV": 0, "conduction_spin_splitting_coefficient_α_eV_Å": 0}, "ground_state": {"method": "r²SCAN+rVV10", "program": "dft", "energy_above_hull_meV_per_atom": 9, "magnetic_order": "none"}, "notes_on_the_results": {"notes": ["Without the coupling, neither edge is a threefold level that lies clear of the other bands, so no split-off energy is given."]}, "run_times": {"this_property": ["r²SCAN single point, 2 runs (12 atoms): 4 s (36 k-points) and 7 s (200 k-points) on 4 vCPUs (AMD EPYC).", "r²SCAN single point with band energies, 2 runs (12 atoms, 36 k-points): 25 s (bands at 37 k-points) and 29 s (bands at 50 k-points) on 4 vCPUs (Intel Xeon).", "r²SCAN+SOC single point with band energies (12 atoms, 36 k-points, with a search for the band edges over many further k-points): 22 s on 16 vCPUs (Intel Xeon).", "Together these used 10 vCPU-minutes."]}}